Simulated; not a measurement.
{"formula": "Li3Mn3CrO8", "space_group": "C2/m", "property": "refractive index and optical absorption", "method": {"name": "r²SCAN+U by independent particles, moved to HSE06's gap, without excitons, local fields, phonons or spin–orbit coupling", "program": "dft", "known_error": "We have no test on magnets, and in our tests on 54 other crystals with direct gaps over 1.2 eV, it missed the refractive index measured below the gap by 3% on average."}, "notes": ["The onsets share the error of HSE06's gap. In our tests on 44 magnetic insulators of 3d metals, HSE06 missed the measured gap, mostly an edge of absorption, by 0.7 eV on average, and was usually too wide.", "The remaining notes are on the crystal's structure and ground state.", "In our tests on oxides, the gap in r²SCAN with a U missed measured ones by 0.5 eV on average, and was about as often too wide as too narrow.", "r²SCAN+U can choose the wrong magnetic order, or give one to a crystal that really has none."], "caution": "Some of these results are doubtful; see the notes after them.", "values": {"refractive_index_at_long_wavelengths": 2.21, "electronic_permittivity": 4.89, "refractive_index_at_589_nm": 2.4, "refractive_index_at_589_nm_by_polarisation": {"nearly perpendicular to the ab plane": 2.13, "along b": 2.48, "at 8° from a": 2.55}, "birefringence_at_long_wavelengths": 0.322, "birefringence_at_589_nm": 0.424, "abbe_number": null, "onset_of_direct_absorption_at_1_per_μm_eV": 2.5, "onset_above_band_gap_eV": 0.47, "onset_of_direct_absorption_at_10_per_μm_eV": 2.63, "direct_absorption_at_589_nm_per_μm": 0.3, "efficiency_of_an_ideal_solar_cell_0.5_μm_thick_by_direct_absorption_percent": 13.9}, "structure": {"cell": {"a": 10.017, "b": 5.885, "c": 6.022, "beta": 126.38}, "sites": [["Li", "2a", 0, 0, 0], ["Li", "4e", 0.25, 0.25, 0], ["Mn", "2d", 0, 0.5, 0.5], ["Mn", "4f", 0.25, 0.25, 0.5], ["Cr", "2c", 0, 0, 0.5], ["O", "4i", 0.2422, 0, 0.7018], ["O", "4i", 0.2642, 0, 0.2484], ["O", "8j", 0.0085, 0.254, 0.2927]], "relaxed_in": "r²SCAN+U (U = 1.7 eV on Mn and 1 eV on Cr)", "starting_structure": "a calculated one from the Alexandria database"}, "ground_state": {"method": "r²SCAN+U", "program": "dft", "energy_above_hull_meV_per_atom": 81, "magnetic_order": "antiferromagnetic", "kind_of_order_is_decided_in_this_method": false}, "notes_on_the_results": {"notes": ["Every transition is moved up by 1.20 eV, which makes the least direct gap 2.09 eV, as in HSE06. The band gap in HSE06 is 2.03 eV, and without phonons nothing is absorbed between the two.", "The transition across r²SCAN+U's least direct gap is forbidden or nearly so: its Kane energy 2|p|²/m is under 0.01 eV. No transition at that point up to 3.0 eV higher has a mean Kane energy of 1 eV.", "Direct absorption that is under 1 per μm, but can still matter in a thick piece, begins at the least direct gap of 2.09 eV.", "Some polarisation reaches 1 per μm at 2.33 eV, and at 2.57 eV all of them do, a spread of 0.24 eV. The first polarisation lies perpendicular to the ab plane and the last at 56° from a, 35° apart. In between, the strongest absorption falls back to 1.5 per μm, at 2.44 eV.", "Up to 9 eV, the mean ε₂, smoothed by 0.1 eV, has 6 peaks, of which the lowest in energy and the most prominent are 2.1 at 2.8 eV, 3.9 at 4.7 eV, 5.2 at 6.2 eV and 6.0 at 7.9 eV.", "Light of 589 nm lies above the direct gap, so the index there is the real part of a complex one, which we haven't tested and which can change fast with the wavelength. The mean index rises by 0.3313 from 656 to 486 nm, for an Abbe number of 4.2, which doesn't count, since the crystal absorbs at or near those wavelengths.", "Sunlight (AM1.5G) offers 13.9 mA/cm² above the band gap of 2.03 eV, of which a film 500 nm thick on a mirror, with no reflection at its front, absorbs 8.8 by direct transitions. With only the radiative loss of a perfect absorber with that gap, a film's efficiency would be 13.9%. That is as uncertain as the absorption near the edge.", "The shift exceeds the gap that it corrects, so the strength of the absorption near the edge is uncertain. Where that absorption is strong, the index is uncertain too, even at long wavelengths. In a magnet one shift for all transitions is crude, and those within an ion's own shell, which colour many such crystals, are missing.", "The remaining notes are on the crystal's structure and ground state.", "The magnetic order is undecided, since the lowest states are too close to rank with confidence."]}, "run_times": {"this_property": ["HSE06 single point with band energies (30 atoms, 24 k-points, bands at 3 k-points, spin-polarised): 1.8 min on 16 vCPUs (Intel Xeon).", "r²SCAN+U single point with independent-particle optics (30 atoms, 147 k-points, 227 bands, k·p interpolation between the k-points, spin-polarised): 61 s on 16 vCPUs (AMD EPYC).", "r²SCAN+U single point with independent-particle optics (30 atoms, 147 k-points, 1 k-point for the optics, 77 empty bands, spin-polarised): 1.7 min on 16 vCPUs (Intel Xeon).", "Together these used 71 vCPU-minutes."]}}